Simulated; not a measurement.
{"formula": "Ag2Zn", "space_group": "I4/mmm", "property": "Bader charges", "method": {"name": "r²SCAN, with Bader's analysis of the density", "program": "our DFT code", "known_error": "In our tests on over 100 crystals, our DFT code's and VASP's mean charges of an element differed by 0.01 e in the median, and by about 0.3 e at most, in perchlorates, where our DFT code's match a calculation with all the electrons."}, "notes": ["A Bader charge is not an oxidation state: in a salt it's usually smaller, and in an alloy it also counts how the atoms share the space.", "Our own script averages the atoms' charges, and gives any maximum of the density on a bond between two like atoms of a non-metal or metalloid to those atoms.", "Electrons between the atoms, as in an electride, count as an atom's unless the density has a maximum there."], "values": {"mean_charges_e": {"Ag": -0.16, "Zn": 0.33}, "mean_basin_volumes_Å3": {"Ag": 17.6, "Zn": 13.0}}, "structure": {"cell": {"a": 3.135, "c": 9.814}, "sites": [["Ag", "4e", 0, 0, 0.3434], ["Zn", "2a", 0, 0, 0]], "relaxed_in": "r²SCAN", "starting_structure": "a calculated one from the Alexandria database"}, "ground_state": {"method": "r²SCAN", "program": "our DFT code", "energy_above_hull_meV_per_atom": 14, "magnetic_order": "none"}, "notes_on_the_results": {"notes": ["The remaining notes are on the crystal's structure and ground state.", "The crystal's relaxation began in space group Immm with 3 atoms in the primitive cell, and ended within 0.03 Å of the higher symmetry of space group I4/mmm.", "The crystal lies 14 meV per atom above another structure of this formula, one from Alexandria in space group P-62m."]}, "run_times": {"this_property": ["Our DFT code, r²SCAN single point with Bader charges (3 atoms, 4,500 k-points): 42 s on 4 vCPUs (Intel Xeon)."]}}